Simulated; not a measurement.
{"formula": "LiIn5I6", "space_group": "C2/m", "property": "electric field gradients and quadrupole couplings", "method": {"name": "r²SCAN+rVV10", "program": "dft", "known_error": "In our tests on 74 crystals, 83 quadrupole couplings of various elements lay typically 10% from the measured ones, and within 25% four times in five, though small ones can be far off."}, "notes": ["The gradients are for atoms at rest. Vzz is the tensor's principal value of largest size. A coupling is the size of eQVzz/h, for the isotope's tabulated quadrupole moment Q (Stone, IAEA, INDC(NDS)-0833, 2021). A site's number counts its element's sites in the structure's order.", "Spin–orbit coupling is left out, which can move the gradients at and beside In and I. In our tests it moved some heavy elements' by next to nothing, and Bi's in Bi₂Se₃ by over half.", "The remaining notes are on the crystal's structure and ground state.", "The gap of a halide in r²SCAN+rVV10 is typically 25 to 35% too narrow, by our tests."], "caution": "The crystal's structure or ground state is in some doubt; see the notes after the results.", "values": {"sites": {"Li": {"Vzz_1e21_V_per_m2": 0.099, "asymmetry": 0.14, "isotope": "7Li", "quadrupole_coupling_size_MHz": 0.096, "highest_NQR_line_MHz": 0.048}, "In1": {"Vzz_1e21_V_per_m2": -4.06, "asymmetry": 0.63, "isotope": "115In", "quadrupole_coupling_size_MHz": 75.7, "highest_NQR_line_MHz": 12.2}, "In2": {"Vzz_1e21_V_per_m2": -3.78, "asymmetry": 0.69, "isotope": "115In", "quadrupole_coupling_size_MHz": 70.6, "highest_NQR_line_MHz": 11.3}, "In3": {"Vzz_1e21_V_per_m2": -3.04, "asymmetry": 0.59, "isotope": "115In", "quadrupole_coupling_size_MHz": 56.7, "highest_NQR_line_MHz": 9.19}, "I1": {"Vzz_1e21_V_per_m2": -4.49, "asymmetry": 0.29, "Vzz_axis": "towards a neighbouring Li", "isotope": "127I", "quadrupole_coupling_size_MHz": 74.7, "highest_NQR_line_MHz": 22.1}, "I2": {"Vzz_1e21_V_per_m2": -10.1, "asymmetry": 0.59, "Vzz_axis": "at 29° to its shortest bond (to Li)", "isotope": "127I", "quadrupole_coupling_size_MHz": 168, "highest_NQR_line_MHz": 47.6}}}, "structure": {"cell": {"a": 8.608, "b": 12.348, "c": 8.394, "beta": 103.3}, "sites": [["Li", "2a", 0, 0, 0], ["In", "2d", 0, 0.5, 0.5], ["In", "4g", 0, 0.3628, 0], ["In", "4h", 0, 0.2016, 0.5], ["I", "4i", 0.1988, 0, 0.6988], ["I", "8j", 0.2017, 0.1615, 0.2017]], "relaxed_in": "r²SCAN+rVV10", "starting_structure": "a calculated one from the Alexandria database"}, "ground_state": {"method": "r²SCAN+rVV10", "program": "dft", "energy_above_hull_meV_per_atom": 56, "magnetic_order": "none"}, "notes_on_the_results": {"notes": ["By Löwdin's projections, I1's p orbital along the axis of Vzz holds 1.80 electrons, and the two across it 1.72 each on average; I2's p orbital along the axis of Vzz holds 1.83 electrons, and the two across it 1.73 each on average. These counts move charge from anions to cations, so they compare only between sites with like neighbours, and to about 0.03 electron. In our tests an imbalance of under 0.2 electron followed the gradient poorly.", "The remaining notes are on the crystal's structure and ground state.", "The crystal's relaxation moved far from the starting structure."]}, "run_times": {"this_property": ["r²SCAN+rVV10 single point with electric field gradients (12 atoms, 100 k-points): 11 s on 16 vCPUs (Intel Xeon).", "r²SCAN+rVV10 single point (12 atoms, 100 k-points): 14 s on 16 vCPUs (AMD EPYC).", "Together these used 6.7 vCPU-minutes."]}}